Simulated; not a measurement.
{"conductor": "RuAl (CsCl type)", "space_group": "Pm-3m (221)", "shape": "a free-standing (110) film", "atoms_in_the_bare_cut's_repeat": "Al5Ru5", "cover_on_the_upper_face": "F", "nominal_thickness_nm_at_r²SCAN's_lattice": 1.05, "series": ["The (110) films of RuAl (CsCl type), with F on the upper face", "Covers on the 1.05 nm (110) film of RuAl (CsCl type)"], "about": "The ballistic conductance counts the channels that are open along the current, with the atoms at rest. It's the most that this perfect periodic structure could pass, with ideal contacts, and isn't a resistivity: a real line conducts far less once it's longer than a mean free path, and roughness can scatter its surface's states most.", "method": "Plane-wave PAW DFT in VASP, in r²SCAN, PBEsol and RPBE, at 450 eV, with the datasets F, Al and Ru_pv, about 13 Å of vacuum and no dipole correction. The structure is r²SCAN's, and in PBEsol and RPBE it's scaled evenly to that method's own bulk volume, without being relaxed again. The self-consistent run, which gives the work function, has a Gaussian smearing of 0.06 eV, and k-points that span 60 Å or more. In its fixed potential we took the bands and their slopes at 176 k-points in r²SCAN. Our own script then continued each level linearly across its cell of that mesh, found the chemical potential at 300 K, and averaged the number of open channels over the electrons' energies. The bulk's values are calculated likewise, along the same direction. The nominal thickness is that of a layer that holds the conductor's atoms at the bulk's mean volume for an atom. The adsorption energy is over the bare film and half of a molecule of F2, at 0 K and with no zero-point energy, so a negative one binds. 1 fΩ m² is 10⁻¹⁵ Ω m², and one quantum is 77.5 µS.", "structure_found_by": "It's a flat cut through the crystal. It keeps r²SCAN's bulk lattice along its plane, in the shortest repeat. PBEsol relaxed all its atoms, both as cut and from a shaken start with no symmetry. The shaken one ended no lower, to within 5 meV, so r²SCAN then relaxed the other. Longer repeats and other packings weren't searched, so it needn't be the lowest form, and a real film might reconstruct or break up. One F atom in each repeat was then set on the upper face at 6 places in turn, and the whole film was shaken and relaxed in PBEsol. Those ended up to 0.93 eV apart, and r²SCAN relaxed the lowest, in any symmetry that it nearly had and that cost it no energy. Other coverages, other orders and starts beneath the face weren't tried. The cover has one atom in each repeat of the bare film, or 7.9 per nm². It's perfectly ordered, so it changes the bands but scatters nothing. Its atoms lie 3.0 Å apart, in rows that are 4.2 Å apart and run at 0° to [001] and 90° to [1-10]. r²SCAN's relaxation has 0.1 eV of smearing, and k-points that span 40 Å or more. With those it also tried a start with parallel moments and one with mixed signs. The cell is 0.011 eV lower with moments, so it was relaxed again with them, and the other methods start from those. Each method's final run also started from larger moments, whose state is taken, with no further relaxation, if it's over 3 meV lower. Another magnetic order may be lower still. The bare film, with which it's compared, is magnetic.", "tests": "Our sums gave free electrons' exact conductance within 1% in one, two and three dimensions, but they can miscount at a node or a small gap, usually upwards, unless the mesh there is very fine. Several metals' bulk conductances are within about 1% of those that a second code, our DFT code, gave by another method, and CoSi's and CuAl2's within 3%. A finer mesh moved most tested bulks' by at most about 1%. In seven films, of Cu, Ru, Mo, NiAl, MoP, CoSi and NbAs, a cutoff of 600 eV, 5 Å more vacuum, denser k-points or a finer mesh for the bands moved r²SCAN's conductance by at most 1.1%, its excess energy by 0.4% and its work function by 0.03 eV (0.7%). ", "lab_check": "The conductance hasn't been checked against measurements. The work functions missed our check, on 24 clean faces of ten elements, in films of 1.5 nm or more, against Derry, Kern and Worth's recommended values (as arXiv:1902.07811 quotes them). On average r²SCAN's were 0.28 eV (5.9%) off, PBEsol's 0.20 eV (4.2%) and RPBE's 0.41 eV (8.7%), mostly too low, where our mark was 5%. Their changes between faces were 38 to 43% off, against a mark of 35%, though about 89% had the right sign.", "doubts": ["Some of these results are doubtful; see the notes after them."], "results": {"r²SCAN": {"ballistic_conductance_along": {"[001]": {"in_quanta_of_2e2_over_h_per_nm_of_width": 14.4, "per_area_of_the_cross_section_per_fOhm_m2": 1.06, "the_bulk's_per_fOhm_m2": 1.27, "over_the_bulk's": 0.837, "over_the_bare_film's": 0.943, "quanta_with_the_chemical_potential_shifted_by_eV": {"-0.2": 16.6, "-0.1": 15.1, "+0.1": 13.2, "+0.2": 11.7}, "percent_in_the_up_spin": 46, "conductivity_over_the_bulk's_if_all_states_had_one_lifetime": 0.645}, "[1-10]": {"in_quanta_of_2e2_over_h_per_nm_of_width": 10.0, "per_area_of_the_cross_section_per_fOhm_m2": 0.736, "the_bulk's_per_fOhm_m2": 1.36, "over_the_bulk's": 0.541, "over_the_bare_film's": 0.804, "quanta_with_the_chemical_potential_shifted_by_eV": {"-0.2": 12.2, "-0.1": 10.9, "+0.1": 9.35, "+0.2": 7.9}, "percent_in_the_up_spin": 41, "conductivity_over_the_bulk's_if_all_states_had_one_lifetime": 0.357}}, "density_of_states_at_the_chemical_potential_per_eV_and_atom_of_the_conductor": 0.798, "the_bulk's_density_of_states": 0.773, "mean_of_the_two_faces'_work_functions_eV": 4.92, "adsorption_energy_eV_per_atom": -3.72, "moments_in_the_atoms'_spheres_muB": {"least": -0.01, "most": 0.47, "sum": 1.29}}, "PBEsol": {"lengths_scaled_by": 0.9978, "ballistic_conductance_along": {"[001]": {"in_quanta_of_2e2_over_h_per_nm_of_width": 14.6, "per_area_of_the_cross_section_per_fOhm_m2": 1.07, "the_bulk's_per_fOhm_m2": 1.28, "over_the_bulk's": 0.837, "over_the_bare_film's": 0.915, "quanta_with_the_chemical_potential_shifted_by_eV": {"-0.2": 17.1, "-0.1": 15.7, "+0.1": 13.0, "+0.2": 12.9}, "conductivity_over_the_bulk's_if_all_states_had_one_lifetime": 0.609}, "[1-10]": {"in_quanta_of_2e2_over_h_per_nm_of_width": 10.5, "per_area_of_the_cross_section_per_fOhm_m2": 0.77, "the_bulk's_per_fOhm_m2": 1.37, "over_the_bulk's": 0.562, "over_the_bare_film's": 0.835, "quanta_with_the_chemical_potential_shifted_by_eV": {"-0.2": 11.8, "-0.1": 11.7, "+0.1": 8.49, "+0.2": 7.68}, "conductivity_over_the_bulk's_if_all_states_had_one_lifetime": 0.342}}, "density_of_states_at_the_chemical_potential_per_eV_and_atom_of_the_conductor": 1.01, "the_bulk's_density_of_states": 0.794, "mean_of_the_two_faces'_work_functions_eV": 4.99, "adsorption_energy_eV_per_atom": -3.57, "moments_in_the_atoms'_spheres_muB": "none"}, "RPBE": {"lengths_scaled_by": 1.0125, "ballistic_conductance_along": {"[001]": {"in_quanta_of_2e2_over_h_per_nm_of_width": 14.3, "per_area_of_the_cross_section_per_fOhm_m2": 1.04, "the_bulk's_per_fOhm_m2": 1.24, "over_the_bulk's": 0.835, "over_the_bare_film's": 0.926, "quanta_with_the_chemical_potential_shifted_by_eV": {"-0.2": 16.9, "-0.1": 15.7, "+0.1": 12.9, "+0.2": 12.3}, "conductivity_over_the_bulk's_if_all_states_had_one_lifetime": 0.584}, "[1-10]": {"in_quanta_of_2e2_over_h_per_nm_of_width": 10.3, "per_area_of_the_cross_section_per_fOhm_m2": 0.748, "the_bulk's_per_fOhm_m2": 1.33, "over_the_bulk's": 0.563, "over_the_bare_film's": 0.824, "quanta_with_the_chemical_potential_shifted_by_eV": {"-0.2": 11.7, "-0.1": 11.6, "+0.1": 8.36, "+0.2": 7.52}, "conductivity_over_the_bulk's_if_all_states_had_one_lifetime": 0.338}}, "density_of_states_at_the_chemical_potential_per_eV_and_atom_of_the_conductor": 1.09, "the_bulk's_density_of_states": 0.855, "mean_of_the_two_faces'_work_functions_eV": 4.82, "adsorption_energy_eV_per_atom": -3.26, "moments_in_the_atoms'_spheres_muB": "none"}}, "agreement_on_the_conductance_per_area": {"[001]": {"range_across_methods_as_percent_of_their_mean": 3, "it_is": "below the bulk's in every method"}, "[1-10]": {"range_across_methods_as_percent_of_their_mean": 4, "it_is": "below the bulk's in every method"}}, "inside_the_film": {"about": "In r²SCAN. The shares of the conductance along [001] weigh each state by its projections on the atoms' spheres, which favour d orbitals.", "layers": 5, "spacings_of_the_top_layers_in_the_bulk_and_here_A": [[2.109, 2.092], [2.109, 2.099], [2.109, 2.111]], "the_cover": {"atoms_per_nm2": 7.9, "height_over_the_conductor's_highest_atom_A": 1.26, "bonds_within_1.25_times_its_shortest_A": {"Al": [1.96, 1.96]}, "percent_of_the_conductance": 0.7}, "percent_of_the_conductance_by_layer_from_the_top": [["AlRu", 21.1], ["AlRu", 21.2], ["AlRu", 16.1], ["AlRu", 20.3], ["AlRu", 20.6]]}, "structure_in_r²SCAN": {"repeat_A": [[2.983, 0.0, 0.0], [0.0, 4.2186, 0.0]], "currents'_directions": {"[001]": [1.0, 0.0, 0.0], "[1-10]": [0.0, 1.0, 0.0]}, "atoms_A": [["Al", 1.522, 2.034, 7.527], ["Ru", 0.03, -0.074, 7.473], ["Al", 1.522, -0.083, 9.56], ["Ru", 0.03, 2.025, 9.624], ["Al", 1.522, 2.027, 11.745], ["Ru", 0.03, -0.081, 11.66], ["Al", 1.522, -0.1, 13.696], ["Ru", 0.03, 2.022, 13.908], ["Al", 1.522, 2.063, 16.052], ["Ru", 0.03, -0.064, 15.737], ["F", 0.03, 1.859, 17.309]], "their_moments_muB": [-0.01, 0.46, -0.01, 0.13, 0.0, 0.01, -0.01, 0.23, -0.01, 0.43, 0.0]}, "notes_on_the_results": {"doubts": ["It has moments in r²SCAN, unlike the bulk in these runs. r²SCAN tends to overestimate a metal's moments, so they may be too large or spurious.", "The methods differ by over half on the largest moment, which is part of their spread."]}, "run_times": ["r²SCAN relaxation of a bulk crystal, in VASP (2 atoms): 20 s on 16 vCPUs (AMD EPYC).", "r²SCAN bands of a bulk crystal, in VASP (2 atoms): 431 s on 16 vCPUs (Intel Xeon).", "PBEsol relaxation of a bulk crystal, in VASP, 2 runs (2 atoms): 6 to 12 s each on 16 vCPUs (AMD EPYC, Intel Xeon).", "PBEsol bands of a bulk crystal, in VASP (2 atoms): 132 s on 16 vCPUs (Intel Xeon).", "RPBE relaxation of a bulk crystal, in VASP, 2 runs (2 atoms): 7 to 16 s each on 16 vCPUs (AMD EPYC).", "RPBE bands of a bulk crystal, in VASP (2 atoms): 176 s on 16 vCPUs (Intel Xeon).", "PBEsol relaxation of a film, in VASP, 9 runs (10 to 11 atoms): 116 to 1,123 s each on 16 vCPUs (AMD EPYC, Intel Xeon).", "r²SCAN relaxation of a film, in VASP, 4 runs (10 to 11 atoms): 289 to 1,471 s each on 16 vCPUs (AMD EPYC, Intel Xeon).", "r²SCAN single point of a film, in VASP, 7 runs (10 to 11 atoms): 436 to 2,414 s each on 16 vCPUs (AMD EPYC, Intel Xeon).", "r²SCAN bands of a film, in VASP, 2 runs (10 to 11 atoms): 2,835 to 3,180 s each on 16 vCPUs (AMD EPYC, Intel Xeon).", "r²SCAN single point of a bulk crystal, in VASP (2 atoms): 220 s on 16 vCPUs (AMD EPYC).", "PBEsol bands of a film, in VASP, 2 runs (10 to 11 atoms): 936 to 1,177 s each on 16 vCPUs (AMD EPYC).", "PBEsol single point of a film, in VASP, 3 runs (10 to 11 atoms): 327 to 468 s each on 16 vCPUs (AMD EPYC, Intel Xeon).", "PBEsol single point of a bulk crystal, in VASP (2 atoms): 42 s on 16 vCPUs (AMD EPYC).", "RPBE bands of a film, in VASP, 2 runs (10 to 11 atoms): 733 to 776 s each on 16 vCPUs (AMD EPYC).", "RPBE single point of a film, in VASP, 3 runs (10 to 11 atoms): 378 to 533 s each on 16 vCPUs (AMD EPYC).", "RPBE single point of a bulk crystal, in VASP (2 atoms): 80 s on 16 vCPUs (AMD EPYC).", "PBEsol relaxation of a film, in VASP, which ended unfinished (11 atoms): 1,550 s on 16 vCPUs (Intel Xeon).", "r²SCAN relaxation of a molecule, in VASP, 2 runs (2 atoms): 22 to 31 s each on 16 vCPUs (AMD EPYC).", "r²SCAN single point of a molecule, in VASP (2 atoms): 42 s on 16 vCPUs (AMD EPYC).", "PBEsol relaxation of a molecule, in VASP, 2 runs (2 atoms): 6 to 47 s each on 16 vCPUs (AMD EPYC).", "PBEsol single point of a molecule, in VASP (2 atoms): 12 s on 16 vCPUs (AMD EPYC).", "RPBE relaxation of a molecule, in VASP, 2 runs (2 atoms): 8 to 17 s each on 16 vCPUs (AMD EPYC).", "RPBE single point of a molecule, in VASP (2 atoms): 12 s on 16 vCPUs (AMD EPYC)."]}